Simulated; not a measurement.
{"formula": "RuAs2", "space_group": "Pnnm", "property": "effective masses", "method": {"name": "r²SCAN without spin–orbit coupling or phonons, as the bare bands' conductivity masses, averaged over each edge's carriers at 300 K", "program": "The DFT code and BoltzTraP2 26.3.1", "known_error": "We have no test on the edges of a gap that may lie between d levels, whose masses depend strongly on the functional."}, "notes": ["A carrier's mass is the harmonic mean over directions.", "The distance to the next band is the least at one k-point, among the states within 0.1 eV of the edge.", "Spin–orbit coupling splits a degenerate valence top, and can make the holes' density-of-states mass lighter.", "Coordinates of k are in the reciprocal axes of the conventional cell."], "caution": "Some of these results are doubtful; see the notes after them.", "structure": {"cell": {"a": 5.435, "b": 6.202, "c": 3.001}, "sites": [["Ru", "2a", 0, 0, 0], ["As", "4g", 0.1708, 0.3667, 0]], "relaxed_in": "r²SCAN", "starting_structure": "a measured one from the Crystallography Open Database"}, "values": {"electron_mass_mₑ": 0.77, "electron_masses_by_direction_mₑ": {"along a": 0.52, "along c": 0.68, "along b": 2.0}, "electron_density_of_states_mass_mₑ": 1.5, "effective_density_of_conduction_states_at_300_K_per_cm3": 4.5e+19, "conduction_bottom_at": "near k = (0, 0, 0.25)", "distance_to_the_next_conduction_band_eV": 0.3, "hole_mass_mₑ": 0.39, "hole_masses_by_direction_mₑ": {"along a": 0.35, "along b": 0.41, "along c": 0.41}, "hole_density_of_states_mass_mₑ": 1.1, "effective_density_of_valence_states_at_300_K_per_cm3": 2.8e+19, "valence_top_at": "near k = (0.5, 0.5, 0.16)", "distance_to_the_next_valence_band_eV": 0.0}, "ground_state": {"method": "r²SCAN", "program": "dft", "energy_above_hull_meV_per_atom": 0, "magnetic_order": "none"}, "notes_on_the_results": {"notes": ["Two bands meet at the valence top.", "The gap of these bands, 0.57 eV, is well under HSE06's with spin–orbit coupling, 0.96, but HSE06 can overstate the gaps of such compounds, so either may be the nearer.", "The remaining notes are on the crystal's structure and ground state.", "At its size, the gap in r²SCAN is typically 20 to 40% too narrow, by our tests, and can be under half the real one."]}, "run_times": {"this_property": ["r²SCAN single point with band energies, 7 runs (6 atoms, 224 k-points): from 6 s (bands at 2 k-points) to 16 s (bands at 320 k-points) on 4 vCPUs, summing to 79 s.", "BoltzTraP2, band interpolation and Boltzmann transport (6 atoms, 4 bands, 610 irreducible k-points): 36 s on 4 vCPUs (AMD EPYC).", "Together these used 7.7 vCPU-minutes."]}}